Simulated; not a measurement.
{"formula": "Cs2PtH6", "space_group": "Fm-3m", "property": "electric field gradients and quadrupole couplings", "method": {"name": "r²SCAN", "program": "dft", "known_error": "In our tests on 74 crystals, 83 quadrupole couplings of various elements lay typically 10% from the measured ones, and within 25% four times in five, though small ones can be far off."}, "notes": ["The gradients are for atoms at rest. Vzz is the tensor's principal value of largest size. A coupling is the size of eQVzz/h, for the isotope's tabulated quadrupole moment Q (Stone, IAEA, INDC(NDS)-0833, 2021).", "Spin–orbit coupling is left out, which can move the gradients at and beside Pt. In our tests it moved some heavy elements' by next to nothing, and Bi's in Bi₂Se₃ by over half.", "Our tests had no ²H.", "The remaining notes are on the crystal's structure and ground state.", "The gap in r²SCAN is typically 20 to 30% too narrow, by our tests.", "With spin–orbit coupling a gap in r²SCAN is usually too narrow, so it needn't be nearer the real one than the gap without."], "structure": {"cell": {"a": 8.978}, "sites": [["Cs", "8c", 0.25, 0.25, 0.25], ["Pt", "4a", 0, 0, 0], ["H", "24e", 0.1828, 0, 0]], "relaxed_in": "r²SCAN", "starting_structure": "a calculated one from the Materials Project"}, "values": {"sites": {"Cs": {"Vzz_1e21_V_per_m2": 0.0}, "Pt": {"Vzz_1e21_V_per_m2": 0.0}, "H": {"Vzz_1e21_V_per_m2": 1.3, "asymmetry": 0.0, "Vzz_axis": "along ⟨100⟩ (towards a neighbouring Pt)", "isotope": "2H", "quadrupole_coupling_size_MHz": 0.09, "highest_NQR_line_MHz": 0.067}}}, "ground_state": {"method": "r²SCAN", "program": "dft", "energy_above_hull_meV_per_atom": 0, "magnetic_order": "none"}, "notes_on_the_results": {"notes": ["Among the atoms of H, Vzz lies along 3 different directions."]}, "run_times": {"this_property": ["r²SCAN single point with electric field gradients (9 atoms, 6×6×6 k-mesh): 3 s on 4 vCPUs (AMD EPYC)."]}}